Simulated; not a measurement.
{"formula": "Bi3(TeO6)(BO3)", "space_group": "P6_3", "property": "point defect", "of": {"defect": "B vacancy"}, "method": {"name": "HSE06 supercell at one k-point, with the atoms held where r²SCAN left them after a search in PBEsol, and corrected for its size", "program": "VASP 6.6.1, with our DFT code for the band gap and the permittivities, and pydefect 0.10.1 for the correction", "known_error": "This sort of defect wasn't checked systematically, but donors' levels deeper than 0.1 eV were 0.3 eV from measured ones on average, and anion vacancies' 0.5 eV."}, "notes": ["Charges from +3 to −3 were calculated, in a supercell of 84 atoms whose images lie 10.6 Å apart. There, at one mean-value k-point, away from Γ, VASP relaxed 37 defect structures with PBEsol, and then, with r²SCAN, the best at each charge that the defect held. A relaxation stops, often at its first step in the second functional, once it is predicted to gain under 4 meV more in the first or 8 meV in the second, and that gain is counted. One that runs out of steps may have up to 50 meV left. The size correction (after Kumagai and Oba) uses a static permittivity of 18 to 44 by axis.", "At a charge of −1 or above, the vacancy's holes can bond the anions around it in many ways. So further starting structures brought those anions together, or moved one towards the empty site. The most promising new structures, if any, were also relaxed in r²SCAN, and count where it finds them clearly lower. A still lower one isn't ruled out.", "Only the nearest neighbours are listed, so longer bonds may be left out.", "In such a compound of Bi, HSE06's gap may be too wide as well as too narrow, and the levels' depths err with it.", "The remaining notes are on the crystal's structure and ground state.", "With spin–orbit coupling a gap in r²SCAN is usually too narrow, so it needn't be nearer the real one than the gap without."], "caution": "Some of these results are doubtful; see the notes after them.", "values": {"host_band_gap_eV": 4.03, "stable_charges": [2, 1, -1, -3], "transition_levels": [{"charges": "+2/+1", "above_valence_band_eV": 0.78, "below_conduction_band_eV": 3.25}, {"charges": "+1/-1", "above_valence_band_eV": 1.58, "below_conduction_band_eV": 2.45}, {"charges": "-1/-3", "above_valence_band_eV": 1.63, "below_conduction_band_eV": 2.4}]}, "structure": {"cell": {"a": 8.798, "c": 5.87}, "sites": [["Bi", "6c", 0.0491, 0.3466, 0], ["B", "2a", 0, 0, 0.1851], ["Te", "2b", "1/3", "2/3", 0.5275], ["O", "6c", 0.079, 0.1799, 0.6798], ["O", "6c", 0.1249, 0.5842, 0.7161], ["O", "6c", 0.2141, 0.7538, 0.3395]], "relaxed_in": "r²SCAN", "starting_structure": "a measured one from the Crystallography Open Database"}, "ground_state": {"method": "r²SCAN", "program": "our DFT code", "energy_above_hull_meV_per_atom": 0, "magnetic_order": "none"}, "notes_on_the_results": {"notes": ["VASP then ran HSE06 on six of the defect's structures and on the perfect cell, with the atoms held. Those are the states that were stable in r²SCAN or might become so, and the hybrid hasn't tested any other charge. The valence-band top is the perfect cell's highest level, moved by r²SCAN's step from its k-point to the true top, and the gap of 4.0 eV is HSE06's by our DFT code. These values leave out spin–orbit coupling, which narrows the ground state's gap by 0.45 eV.", "As the Fermi level rises through the gap, the defect's charge goes from +2 to +1, then −1, then −3. (+2/+1) lies 0.78 eV above the valence-band top and 3.25 eV below the conduction-band bottom. (+1/−1) lies 1.58 eV above the valence-band top and 2.45 eV below the conduction-band bottom. It takes more than one electron at once (negative U), and there the charge 0 lies 0.26 eV higher. (−1/−3) lies 1.63 eV above the valence-band top and 2.40 eV below the conduction-band bottom. It takes more than one electron at once (negative U), and there the charge −2 lies 0.51 eV higher.", "Counting from the valence-band top, the study from r²SCAN's energies, in the same gap, has (+2/+1) at 0.81 eV; (+1/−1) at 1.47 eV; (−1/−3) at 1.53 eV.", "At a charge of −3, its 3 nearest O (at first 1.37 Å away) move about 0.3 Å outwards. At a charge of −1, its 3 nearest O (at first 1.37 Å away) move by up to 0.4 Å outwards and 0.4 Å inwards, and two O have formed a bond of 1.47 Å. At a charge of +1, one O atom nearby moves 1.3 Å, into the empty site, and then has 2 O at 1.45 Å. At a charge of +2, with one unpaired electron and 90% of the atoms' spin on three O, one O atom nearby moves 1.3 Å, into the empty site, and then has 2 O at 1.36 Å.", "At a charge of +2, HSE06 leaves a force of 1.1 eV/Å, net of any in the perfect cell, on an atom, so that state might gain up to some tenths of an eV by relaxing.", "The remaining notes are on the crystal's structure and ground state.", "Without spin–orbit coupling, a wide gap in r²SCAN of an oxide of Bi is typically within about 10% of the measured edge of absorption."]}, "run_times": {"this_property": ["Our DFT code, HSE06 single point with band energies (28 atoms, 36 k-points, bands at 4 k-points): 3.6 min on 16 vCPUs (AMD EPYC).", "Our DFT code, r²SCAN single point with band energies (28 atoms, 80 k-points, bands at 4 k-points): 34 s on 4 vCPUs (AMD EPYC).", "Our DFT code, r²SCAN DFPT Γ-point phonons, permittivity and Born charges with their ground state (28 atoms, 36 k-points, further k-points of its own for the field's response): 1.8 min on 16 vCPUs (AMD EPYC).", "pydefect, finite-size charge corrections, 43 runs: 2 to 5 s each on 4 vCPUs, summing to 2.0 min.", "Its runs, timed or not, include those on the perfect crystal, and the semilocal search for the defect's structures."]}}